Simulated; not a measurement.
{"formula": "Y6MoO12", "space_group": "R-3", "property": "dielectric response", "method": {"name": "r²SCAN perturbation theory, at 0 K", "program": "dft", "known_error": "In our tests against measurements, in r²SCAN, electronic permittivities under 5, in transition metals' compounds, were typically 10% off (4 crystals), and static ones from 20 to 40 were 16% off (20, mostly measured at room temperature)."}, "notes": ["The indices and the reflectance, at normal incidence, hold well below the gap and above the vibrations, and the polarisability is by Clausius and Mossotti's relation. A single permittivity is a mean over directions, and the single index and the reflectance follow from the mean electronic permittivity. The principal indices are listed lowest first, and the birefringence is their spread.", "Tensors have x along a and y in the plane of a and b, and a Born tensor is that of the atom at its site's listed position, with a row for each direction of the field. An element's sites are numbered in the structure's order.", "The listed frequencies are harmonic, at Γ and transverse, with each degenerate set given once. Stability away from Γ wasn't calculated.", "The remaining notes are on the crystal's structure and ground state.", "The gap in r²SCAN is typically 20 to 30% too narrow, by our tests."], "structure": {"cell": {"a": 9.75, "c": 9.326}, "sites": [["Y", "18f", 0.0424, 0.2551, 0.6439], ["Mo", "3a", 0, 0, 0], ["O", "18f", 0.032, 0.2235, 0.4003], ["O", "18f", 0.0382, 0.1828, 0.888]], "relaxed_in": "r²SCAN", "starting_structure": "a calculated one from the Materials Cloud three-dimensional crystals database, as copied in the data set Massive Atomic Diversity"}, "values": {"static_permittivity": 27.6, "electronic_permittivity": 4.46, "ionic_permittivity": 23.1, "refractive_index": 2.11, "principal_refractive_indices": [2.073, 2.131, 2.131], "birefringence": 0.057, "reflectance_below_the_gap": 0.128, "electronic_polarisability_Å3_per_formula_unit": 32.7, "static_permittivity_tensor": [[32.1, 0, 0], [0, 32.1, 0], [0, 0, 18.4]], "electronic_permittivity_tensor": [[4.54, 0, 0], [0, 4.54, 0], [0, 0, 4.3]], "born_charges_e": [{"site": "Y", "mean": 3.92, "tensor": [[4.02, 0.29, -0.3], [0.22, 3.88, -0.26], [-0.4, 0.18, 3.85]]}, {"site": "Mo", "mean": 7.76, "tensor": [[8.29, -0.29, 0], [0.29, 8.29, 0], [0, 0, 6.7]]}, {"site": "O1", "mean": -2.58, "tensor": [[-2.8, -0.24, -0.14], [-0.18, -2.57, 0.1], [-0.04, -0.07, -2.38]]}, {"site": "O2", "mean": -2.63, "tensor": [[-1.92, 0.77, -0.35], [0.68, -3.38, 1.09], [-0.44, 1.28, -2.59]]}], "infrared_active_frequencies_cm-1": [123, 126, 157, 190, 215, 246, 252, 259, 315, 334, 367, 383, 392, 428, 484, 527, 571, 579], "permittivity_that_each_adds": [9.14, 0.06, 3.05, 0.22, 1.04, 0.12, 0.18, 1.16, 2.89, 2.52, 1.04, 0.06, 0.0, 1.07, 0.1, 0.23, 0.07, 0.14], "other_optical_frequencies_cm-1": [112, 148, 160, 169, 206, 212, 268, 288, 339, 352, 391, 412, 436, 464, 537, 555, 643, 761], "highest_polar_longitudinal_frequency_cm-1": 695}, "ground_state": {"method": "r²SCAN", "program": "dft", "energy_above_hull_meV_per_atom": 0, "magnetic_order": "none"}, "notes_on_the_results": {"notes": ["Of the 23.1 that the ions add to the mean permittivity, 9.14 comes from the vibration at 123 cm⁻¹ (kinetic energy 60% Y and 30% O), 3.05 from that at 157 cm⁻¹ (45% Y, 38% O and 16% Mo) and 2.89 from that at 315 cm⁻¹ (82% O). The polar vibrations' mean frequency, weighted by what each adds and taken over inverse squares, is 164 cm⁻¹.", "The lowest optical vibration's kinetic energy is 89% Y and 11% O, and the highest one's 100% O.", "The structure's symmetry forbids piezoelectricity."]}, "run_times": {"this_property": ["r²SCAN DFPT Γ-point phonons, permittivity and Born charges with their ground state (19 atoms, 81 k-points, 200-point k-mesh for the field's response in a reduced basis): 4.8 min on 16 vCPUs (AMD EPYC)."]}}